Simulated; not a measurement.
{"material": "amorphous SiO₂/largely crystalline HfO₂ with an oxide layer of 75% In and 25% Ho", "family": "dipole layers between amorphous silica and largely crystalline hafnia", "design": {"dopant": "Ho", "codopant": "In", "share": 75}, "added_cations_1e14_per_cm2": {"Ho": 1.81, "In": 5.44}, "method": "Learned potentials made this structure. NEP89 quenched the two films, and PET-MAD relaxed them, and then, with every mass set to 25 u, melted the middle of the stack at 5000 K, held it at 3200 K for 4.5 ps, cooled it to 1400 K in 9 ps and then to 100 K, and relaxed it. r²SCAN in our DFT code at 500 eV (PAW, Γ point, dipole correction) then relaxed it for up to 12 steps, towards 0.12 eV/Å. Atoms tagged 0 stayed where the potentials put them, and those tagged 2 moved as one body. The undoped stacks' and crystalline oxides' values were calculated beforehand in our DFT code, with the same PAW files. A threshold shift is the vacuum step of a blank, which is the same stack with a layer of HfO₂, less this stack's. The learned potential is poor for open 4f shells, so it melted Y in place of Ho, and only the DFT relaxation tells the two apart. There Ho is trivalent, with its 4f electrons held in the core, so their levels are left out of the gap.", "check_against_measurements": "This method missed its check: for six elements, differences between mean shifts were 0.32 V off, where 0.25 was allowed and predicting no change gives 0.44. That supports a large change's direction, and not its size. The other quantities are unchecked. No measured shift was compared for Ho. No measured shift was compared for In.", "limits": "There is no silicon channel, gate metal or fixed charge, and the layer was put at the interface by hand. The potentials have no explicit long-range electrostatics. PET-MAD's energies favour large dipoles more than r²SCAN's do, so it probably exaggerates differences between layers. The slab's free faces can set its gap. The melt's height is fixed by an assumed volume for each oxide, which the added thickness mostly repeats.", "note": "This is one small glass. Its step scatters from glass to glass by 0.6 to 1.2 V, depending on the layer, so only the mean of many is a prediction. A state's shares are as our DFT code divides it among the atoms, and another division would give other shares.", "caution": "Some of these results are doubtful; see the notes after them.", "zero_of_the_shifts": "The blank only adds HfO₂ to HfO₂, which should shift nothing, yet its vacuum step lies 0.26 ± 0.05 V from that of the stack with no layer, for an unknown cause. So the zero of these shifts is unsure by about that much, and those from the blank were mostly more negative than the measured ones. This layer's mean shift is negative from the blank and positive from the stack with no layer, so the calculation doesn't show which way it moves a threshold.", "threshold_shift_of_all_cells_V": {"mean": -0.193, "standard_error": 0.067, "cells": 126, "mean_from_the_stack_with_no_layer": 0.059}, "r2SCAN": {"vacuum_step_hafnia_less_silica_eV": -1.187, "slab_gap_eV": 3.082, "highest_filled_state_shares": {"Si": 0.01, "O": 0.95, "Hf": 0.02, "In": 0.01, "Ho": 0.01}, "lowest_empty_state_shares": {"Si": 0.01, "O": 0.54, "Hf": 0.07, "In": 0.37, "Ho": 0.01}, "threshold_shift_V": -0.217, "largest_force_left_eV_per_angstrom": 0.096, "dopants": {"Ho": {"effective_coordination_number": 5.58, "oxygen_bond_angstrom": 2.269, "share_of_its_oxygens_on_Si": 0.5, "share_of_its_oxygens_on_Hf": 0.5}, "In": {"effective_coordination_number": 4.7, "oxygen_bond_angstrom": 2.123, "share_of_its_oxygens_on_Si": 0.21, "share_of_its_oxygens_on_Hf": 0.83}}, "Si_O_Si_bridges": 44, "oxygens_on_one_Si": 8, "O_O_bonds": 0}, "structure_from_the_learned_potentials": {"cell_angstrom": [10.5, 10.5, 29.0], "elements": "Si O Si O O Si Si O Si O O O O Si O Si O O O O Si O Si O O Si Si Si O O O O Si O O Si O O O Si O O O Si O Si O O O O O O O Si Si O O O O O O O Si Si Si O Si O O Si O O O Hf O O O Hf Hf O Hf O O O O O O O O O O Hf O O O Hf O O O Hf O O O O O Hf O O O Hf O Hf O Hf Hf O Hf O O O O O Hf Hf O Hf Hf O O O Hf O Hf Hf O O Hf O O O Hf O Hf Hf O In In O O O O In In O Ho O O In O O In O O Ho", "tags": "00001100011011111111101000011110101011010100110101001100111000000000110012211121221212212221111111212211222122122122121112221111221221122122211111111111111111111111", "positions_angstrom": [[4.75, 7.036, 8.683], [2.42, 5.132, 5.937], [0.911, 1.338, 6.202], [9.968, 1.146, 5.433], [8.89, 10.214, 11.645], [7.28, 5.617, 9.369], [4.015, 5.354, 6.315], [6.361, 6.863, 8.893], [9.177, 10.267, 5.866], [10.341, 8.715, 9.684], [3.749, 1.13, 12.431], [8.077, 5.046, 8.036], [0.044, 4.874, 12.418], [7.346, 10.089, 11.07], [6.33, 4.613, 10.283], [10.15, 9.217, 11.224], [2.262, 1.458, 10.284], [7.336, 8.463, 10.842], [4.639, 1.05, 9.688], [2.239, 7.962, 9.842], [1.296, 4.8, 9.311], [4.184, 5.686, 7.924], [2.903, 6.808, 10.825], [8.884, 2.545, 8.148], [4.571, 6.675, 5.527], [6.017, 2.934, 6.29], [1.333, 4.062, 6.531], [7.814, 2.978, 12.926], [9.748, 7.844, 12.02], [6.515, 10.321, 12.45], [2.711, 7.003, 12.386], [9.097, 10.41, 7.506], [10.279, 3.603, 11.544], [2.568, 8.235, 5.546], [4.159, 3.278, 10.989], [8.727, 3.839, 7.175], [0.918, 10.116, 11.708], [7.07, 0.604, 9.803], [7.56, 3.459, 6.085], [8.231, 7.284, 11.561], [10.188, 4.301, 6.538], [8.716, 3.168, 11.618], [1.618, 2.688, 5.696], [0.97, 7.788, 8.899], [0.611, 6.191, 8.832], [0.87, 1.096, 10.986], [4.386, 8.223, 7.623], [0.588, 2.267, 12.066], [6.209, 0.022, 7.542], [10.116, 0.987, 9.936], [0.701, 8.116, 7.364], [10.209, 9.089, 5.346], [0.194, 3.851, 10.003], [3.744, 1.704, 10.9], [6.171, 10.5, 5.912], [0.667, 1.459, 7.802], [8.399, 6.156, 10.417], [2.417, 5.311, 10.365], [4.399, 7.032, 10.259], [5.818, 1.536, 5.451], [7.659, 10.104, 5.336], [1.819, 3.884, 8.052], [4.148, 8.184, 6.0], [5.887, 1.155, 8.652], [1.2, 8.951, 6.06], [4.926, 4.071, 5.898], [9.696, 1.158, 8.392], [5.078, 9.391, 5.411], [7.717, 6.75, 12.981], [5.462, 4.06, 11.559], [1.77, 10.483, 6.072], [5.759, 2.565, 7.861], [4.191, 2.862, 18.044], [4.341, 2.574, 23.24], [0.341, 9.578, 21.651], [7.894, 4.191, 14.034], [6.243, 4.336, 16.247], [5.475, 9.704, 19.553], [7.007, 7.824, 22.137], [1.653, 7.935, 19.888], [4.343, 6.073, 23.239], [3.198, 0.825, 23.662], [9.738, 0.846, 19.635], [5.64, 7.823, 23.609], [9.335, 3.612, 18.886], [0.343, 6.076, 21.651], [5.591, 9.577, 21.653], [3.318, 3.544, 15.208], [0.388, 4.324, 23.606], [8.117, 2.574, 21.848], [8.119, 6.075, 21.846], [1.24, 3.681, 16.019], [6.4, 7.961, 20.072], [8.485, 6.593, 15.774], [4.337, 0.934, 19.681], [4.264, 4.606, 16.8], [3.525, 0.606, 16.074], [1.721, 0.745, 19.908], [8.447, 4.325, 23.659], [1.768, 6.006, 18.993], [5.588, 2.576, 21.653], [3.199, 7.826, 23.661], [6.572, 8.623, 15.365], [1.565, 4.296, 19.999], [0.338, 2.574, 21.648], [9.592, 2.574, 23.236], [3.196, 4.325, 23.664], [2.252, 4.96, 17.293], [5.638, 4.324, 23.609], [9.595, 9.574, 23.24], [9.009, 1.388, 16.727], [9.592, 6.074, 23.236], [0.391, 0.826, 23.608], [8.213, 0.636, 18.408], [1.756, 4.325, 22.135], [2.869, 9.576, 21.849], [2.948, 0.966, 18.131], [5.591, 6.074, 21.652], [0.079, 6.369, 18.24], [4.394, 6.111, 15.387], [1.405, 2.378, 17.76], [8.449, 0.827, 23.664], [4.343, 9.575, 23.238], [7.006, 0.825, 22.138], [6.885, 2.138, 17.926], [0.505, 9.598, 19.379], [8.102, 8.25, 16.794], [6.842, 0.751, 20.017], [2.866, 2.576, 21.85], [2.87, 6.074, 21.849], [5.641, 2.504, 19.422], [5.639, 0.826, 23.61], [1.755, 0.824, 22.134], [6.028, 6.114, 19.453], [6.583, 4.274, 19.964], [8.118, 9.575, 21.855], [1.758, 7.825, 22.135], [4.331, 5.863, 18.527], [8.449, 7.822, 23.663], [0.39, 7.826, 23.607], [7.005, 4.325, 22.135], [9.315, 9.242, 18.174], [7.504, 10.329, 14.16], [0.345, 2.638, 19.51], [9.101, 9.506, 15.315], [3.199, 1.641, 14.297], [3.147, 5.574, 13.778], [5.04, 5.116, 12.75], [1.185, 1.813, 15.014], [6.327, 0.866, 15.339], [6.778, 9.649, 17.876], [0.134, 0.341, 16.01], [5.169, 9.876, 16.33], [6.306, 2.895, 12.361], [6.436, 5.947, 14.562], [7.443, 6.591, 18.091], [1.336, 5.263, 14.721], [7.549, 2.712, 15.902], [9.767, 4.12, 16.002], [8.253, 1.706, 13.866], [8.99, 5.221, 17.646], [1.326, 10.13, 17.591], [4.087, 9.5, 18.113], [9.755, 5.696, 14.154]]}, "structure_after_r2SCAN": {"cell_angstrom": [10.5, 10.5, 29.0], "elements": "Si O Si O O Si Si O Si O O O O Si O Si O O O O Si O Si O O Si Si Si O O O O Si O O Si O O O Si O O O Si O Si O O O O O O O Si Si O O O O O O O Si Si Si O Si O O Si O O O Hf O O O Hf Hf O Hf O O O O O O O O O O Hf O O O Hf O O O Hf O O O O O Hf O O O Hf O Hf O Hf Hf O Hf O O O O O Hf Hf O Hf Hf O O O Hf O Hf Hf O O Hf O O O Hf O Hf Hf O In In O O O O In In O Ho O O In O O In O O Ho", "tags": "00001100011011111111101000011110101011010100110101001100111000000000110012211121221212212221111111212211222122122122121112221111221221122122211111111111111111111111", "positions_angstrom": [[4.75, 7.036, 8.683], [2.42, 5.132, 5.937], [0.911, 1.338, 6.202], [9.968, 1.146, 5.433], [8.847, 10.208, 11.677], [7.25, 5.598, 9.33], [4.015, 5.354, 6.315], [6.361, 6.863, 8.893], [9.177, 10.267, 5.866], [10.336, 8.667, 9.719], [3.645, 1.204, 12.342], [8.077, 5.046, 8.036], [0.159, 4.71, 12.584], [7.348, 10.172, 10.944], [6.238, 4.627, 10.17], [10.108, 9.196, 11.241], [2.222, 1.361, 10.166], [7.393, 8.59, 10.547], [4.642, 0.962, 9.665], [2.304, 8.037, 9.706], [1.357, 4.824, 9.316], [4.184, 5.686, 7.924], [2.914, 6.929, 10.761], [8.884, 2.545, 8.148], [4.571, 6.675, 5.527], [6.017, 2.934, 6.29], [1.333, 4.062, 6.531], [7.719, 3.146, 12.692], [9.642, 7.812, 11.997], [6.402, 10.386, 12.226], [2.575, 7.26, 12.267], [9.097, 10.41, 7.506], [10.321, 3.574, 11.558], [2.568, 8.235, 5.546], [4.054, 3.265, 10.778], [8.727, 3.839, 7.175], [0.89, 10.07, 11.705], [7.14, 0.744, 9.731], [7.56, 3.459, 6.085], [8.104, 7.386, 11.386], [10.188, 4.301, 6.538], [8.722, 3.315, 11.451], [1.618, 2.688, 5.696], [0.97, 7.788, 8.899], [0.625, 6.193, 8.85], [0.863, 1.024, 10.931], [4.386, 8.223, 7.623], [0.57, 2.184, 12.01], [6.209, 0.022, 7.542], [10.08, 0.916, 9.928], [0.701, 8.116, 7.364], [10.209, 9.089, 5.346], [0.306, 3.871, 10.054], [3.691, 1.679, 10.788], [6.171, 10.5, 5.912], [0.667, 1.459, 7.802], [8.358, 6.153, 10.386], [2.466, 5.404, 10.356], [4.432, 7.11, 10.264], [5.818, 1.536, 5.451], [7.659, 10.104, 5.336], [1.819, 3.884, 8.052], [4.148, 8.184, 6.0], [5.887, 1.155, 8.652], [1.2, 8.951, 6.06], [4.926, 4.071, 5.898], [9.696, 1.158, 8.392], [5.078, 9.391, 5.411], [7.442, 6.977, 12.761], [5.302, 4.098, 11.406], [1.77, 10.483, 6.072], [5.759, 2.565, 7.861], [3.996, 3.247, 17.721], [4.135, 2.987, 22.893], [0.135, 9.991, 21.305], [7.685, 4.418, 13.726], [6.006, 4.646, 15.962], [5.277, 10.094, 19.212], [6.801, 8.237, 21.79], [1.437, 8.328, 19.553], [4.138, 6.486, 22.892], [2.992, 1.238, 23.315], [9.543, 1.226, 19.313], [5.434, 8.235, 23.262], [9.135, 3.98, 18.557], [0.137, 6.489, 21.304], [5.385, 9.99, 21.306], [2.979, 3.953, 14.86], [0.182, 4.737, 23.259], [7.911, 2.987, 21.501], [7.913, 6.487, 21.499], [0.945, 4.063, 15.758], [6.21, 8.36, 19.737], [8.242, 6.864, 15.472], [4.152, 1.327, 19.341], [4.028, 4.997, 16.546], [3.354, 1.027, 15.794], [1.528, 1.15, 19.581], [8.241, 4.737, 23.312], [1.489, 6.406, 18.67], [5.382, 2.988, 21.306], [2.993, 8.238, 23.314], [6.406, 8.975, 15.104], [1.336, 4.692, 19.666], [0.132, 2.986, 21.302], [9.387, 2.986, 22.889], [2.991, 4.738, 23.317], [2.034, 5.296, 17.036], [5.433, 4.736, 23.262], [9.39, 9.986, 22.893], [8.826, 1.675, 16.427], [9.386, 6.486, 22.89], [0.185, 1.238, 23.262], [8.022, 0.969, 18.098], [1.55, 4.737, 21.789], [2.663, 9.988, 21.502], [2.758, 1.36, 17.814], [5.386, 6.487, 21.305], [-0.185, 6.73, 17.881], [4.18, 6.446, 15.106], [1.201, 2.773, 17.445], [8.244, 1.239, 23.317], [4.137, 9.987, 22.891], [6.8, 1.237, 21.791], [6.716, 2.504, 17.609], [0.296, 9.992, 19.056], [7.914, 8.552, 16.504], [6.644, 1.142, 19.683], [2.66, 2.988, 21.504], [2.664, 6.486, 21.502], [5.461, 2.893, 19.078], [5.433, 1.239, 23.264], [1.55, 1.236, 21.787], [5.807, 6.515, 19.14], [6.379, 4.675, 19.613], [7.912, 9.988, 21.509], [1.552, 8.237, 21.788], [4.135, 6.27, 18.19], [8.243, 8.234, 23.316], [0.184, 8.238, 23.261], [6.799, 4.737, 21.788], [9.114, 9.575, 17.901], [7.388, 10.57, 13.931], [0.143, 3.018, 19.183], [8.977, 9.741, 15.042], [2.906, 2.001, 14.03], [2.808, 5.809, 13.648], [4.828, 5.151, 12.563], [0.94, 2.188, 14.76], [6.207, 1.208, 15.041], [6.592, 10.008, 17.556], [-0.057, 0.648, 15.69], [4.99, 10.276, 16.002], [6.22, 2.947, 12.139], [6.167, 6.125, 14.268], [7.209, 6.962, 17.785], [0.995, 5.854, 14.704], [7.389, 3.04, 15.618], [9.455, 4.381, 15.702], [8.213, 1.904, 13.619], [8.718, 5.56, 17.321], [1.135, 10.512, 17.283], [3.897, 9.886, 17.776], [9.517, 5.992, 13.86]]}, "notes_on_the_results": {"known_limit": "Where our DFT code holds a lanthanide's 4f shell in the core, it uses pslibrary's PAW files with an added f projector. That projector was set by agreement with VASP, so a repeat in VASP isn't wholly independent. "}, "run_times": ["melt and quench of 2 cells with the learned potential PET-MAD, 64 runs (164 atoms): 1,989 to 6,169 s each on 4 vCPUs (AMD EPYC, Intel Xeon).", "r²SCAN relaxation in our DFT code, 128 runs (164 atoms): 141 to 1,187 s each on 16 vCPUs (AMD EPYC, Intel Xeon).", "HSE06 single point in our DFT code, 4 runs (164 atoms): 423 to 1,317 s each on 16 vCPUs (AMD EPYC, Intel Xeon)."]}